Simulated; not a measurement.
{"formula": "Sr2Ca2Sb2O", "space_group": "I4/mmm", "property": "band gap", "method": {"name": "HSE06, without phonons or spin–orbit coupling, but for the values that name the coupling", "program": "dft", "known_error": "In our tests on 150 semiconductors to which it gave 1 to 4 eV, HSE06 missed the measured gap by 0.3 eV on average, and was up to about 1 eV too narrow in ionic ones."}, "notes": ["The change that spin–orbit coupling makes to the gap is from HSE06 made self-consistent with it.", "In our tests on 16 gaps under 4 eV, HSE06 with the coupling was 0.2 eV narrower than measured on average, and it can be 1 eV narrower in an ionic crystal.", "Coordinates of k are in the reciprocal axes of the conventional cell."], "values": {"band_gap_eV": 1.43, "gap_type": "indirect", "valence_top_at": "Γ", "conduction_bottom_at": "zone-boundary point k = (0, 0, 1)", "least_direct_gap_eV": 1.53, "least_direct_gap_at": "zone-boundary point k = (0, 0, 1)", "band_gap_with_spin_orbit_eV": 1.23, "least_direct_gap_with_spin_orbit_eV": 1.32}, "structure": {"cell": {"a": 4.767, "c": 16.871}, "sites": [["Sr", "4e", 0, 0, 0.1654], ["Ca", "4c", 0, 0.5, 0], ["Sb", "4e", 0, 0, 0.3664], ["O", "2a", 0, 0, 0]], "relaxed_in": "r²SCAN+rVV10", "starting_structure": "a calculated one, made by putting other elements into a structure from the Materials Project or the Crystallography Open Database and relaxing it with the learned potential PET-OMat"}, "ground_state": {"method": "r²SCAN+rVV10", "program": "dft", "energy_above_hull_meV_per_atom": 0, "band_gap_eV": 1.16, "band_gap_with_spin_orbit_eV": 0.98, "magnetic_order": "none"}, "run_times": {"this_property": ["HSE06 single point (7 atoms, 72 k-points): 8 s on 16 vCPUs (AMD EPYC).", "HSE06 single point with band energies (7 atoms, 25 k-points, bands at 1 k-point): 6 s on 16 vCPUs (AMD EPYC).", "HSE06+SOC single point with band energies (7 atoms, 25 k-points, bands at 1 k-point): 57 s on 16 vCPUs (AMD EPYC).", "Together these used 19 vCPU-minutes."]}}